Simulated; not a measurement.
{"material": "amorphous Si₈₆N₁₄ at 2.393 g/cm³", "family": "covalent amorphous films", "design": {"base": "Si", "second": "N", "second_percent": 14, "third": null, "third_percent": 0, "fourth": null, "fourth_percent": 0, "packing": 98}, "nominal_atomic_percent": {"N": 14.0, "Si": 86.0}, "method": "One cell of this glass, which learned potentials quenched from the melt and DFT then relaxed. One cell's values scatter about the glass's. Springs hindered gas molecules from forming while it was hot, and where there is Si they also hinder any O from bonding to C or H. The density is an input. So fast a quench leaves far more dangling bonds than a real film has, and the composition may really crystallise or unmix. VASP then calculated the cells in r²SCAN+rVV10 at one k-point, without spin. A cell counts as relaxed if no force is over 0.15 eV/Å. A learned potential proposes how the ions follow a strain or a field, and directions in which it slides are pinned. That can leave one cell's modulus a fifth too high. The moduli are Voigt's averages, an upper bound. Neighbours are counted within 0.4 Å of the sum of their covalent radii but not across four-membered rings, and their means are over the atoms other than hydrogen. The mean bond length averages each kind of bond's median, and leaves out bonds to hydrogen. The formation energy is from the elements' crystals and molecules, whose runs had their own cutoff and k-meshes, with no correction. The electrons' responses are plain r²SCAN's. The spectrum is of independent electrons on a finer mesh, with the empty bands raised by HSE06's shift. The index is at 633 nm, from ε∞ in a finite field, with that spectrum's dispersion. A defect's absorption can pull a cell's index below √ε∞.", "check_against_measurements": {"summary": "Against measurements on deposited films, at their measured densities, this method's mean error, and its root-mean-square error in a change, were: Young's modulus 15% high and 31% (9 cases, and 4 with no value); index 31% high and 76% (10 cases, and 7 with no value); dielectric constant κ 4% low and 23% (13 cases, and 1 with no value). Over amorphous materials of all sorts, they were 1% high and 2% for 50 bond lengths, and 1% high and 13% for 53 coordination numbers. The index did no better than predicting no change. No formation energy or thermal conductivity was compared.", "properties": {"Young's modulus": {"bar": "missed, with an error in a change of 31%, against a bar of 22% and 143% for predicting no change", "least_change_taken_as_resolved": "37%"}, "dielectric constant κ": {"bar": "missed, with an error in a change of 23%, against a bar of 15% and 40% for predicting no change", "least_change_taken_as_resolved": "27%"}, "mean bond length": {"bar": "missed, with an error in a change of 2.7% among films, against a bar of 2% and 22% for predicting no change", "least_change_taken_as_resolved": "4%"}, "mean coordination number": {"bar": "missed, with an error in a change of 13% (15% among films), against a bar of 10% and 69% for predicting no change", "least_change_taken_as_resolved": "17%"}}, "failed": {"refractive index": "an error in a change of 76%, against a bar of 3.5% and 18% for predicting no change"}}, "atoms_in_the_cell": {"N": 14, "Si": 86}, "density_g_per_cm3": 2.393, "youngs_modulus_gpa": 119.636, "mean_coordination": 3.86, "mean_bond_length_angstrom": 2.234, "formation_energy_ev_per_atom": 0.034, "pressure_gpa": -1.104, "bulk_modulus_gpa": 80.455, "shear_modulus_gpa": 47.772, "hse06_gap_between_levels_at_gamma_ev": 0.17, "failures": ["It gave no response to a field. Its gap in r²SCAN is under 0.25 eV, which is too narrow for a finite field."], "structure_from_the_learned_potential": {"cubic_cell_side_angstrom": 12.192, "positions_angstrom": {"N": [[3.077, 10.91, 3.631], [6.389, 1.466, 1.062], [9.887, 2.614, 4.636], [0.891, 8.046, 7.53], [2.6, 10.073, 8.306], [6.947, 3.995, 12.105], [1.45, 10.055, 5.664], [9.966, 4.958, 2.974], [3.012, 0.078, 6.289], [5.821, 3.949, 2.475], [10.827, 3.323, 9.751], [8.536, 3.165, 2.029], [6.138, 11.502, 11.365], [12.13, 5.546, 6.684]], "Si": [[8.946, 3.689, 3.669], [0.241, 8.809, 10.889], [4.211, 7.092, 2.032], [7.736, 8.117, 5.432], [1.697, 8.706, 8.938], [6.465, 6.328, 9.479], [10.655, 0.546, 7.113], [9.937, 3.383, 6.231], [6.927, 11.969, 7.32], [0.72, 5.761, 9.838], [9.364, 8.122, 9.139], [4.056, 8.984, 11.046], [4.091, 10.828, 2.171], [7.101, 8.58, 9.519], [2.716, 7.244, 3.841], [4.366, 7.179, 5.535], [8.831, 0.179, 8.61], [10.649, 10.358, 6.94], [3.347, 5.609, 6.973], [7.275, 9.11, 1.281], [10.487, 0.995, 4.779], [6.036, 5.709, 2.539], [0.217, 0.325, 10.522], [2.041, 2.038, 8.957], [6.262, 9.723, 11.436], [7.79, 6.824, 1.247], [11.227, 8.257, 4.157], [7.403, 3.227, 10.571], [0.197, 8.961, 6.221], [5.479, 1.322, 8.254], [0.259, 3.617, 9.076], [5.052, 1.082, 4.069], [1.638, 4.226, 1.256], [3.693, 1.974, 10.735], [2.749, 10.249, 0.374], [1.21, 5.261, 3.435], [3.034, 2.154, 0.759], [9.894, 4.164, 1.426], [1.986, 11.067, 6.996], [1.111, 6.338, 7.613], [5.728, 9.321, 5.413], [11.764, 2.934, 0.815], [7.857, 3.161, 7.284], [4.389, 5.417, 9.061], [6.014, 9.843, 7.806], [10.967, 7.011, 10.518], [2.563, 6.407, 0.426], [6.916, 3.109, 1.399], [9.02, 7.103, 7.083], [8.643, 1.251, 10.744], [2.918, 6.843, 10.304], [9.428, 4.404, 9.966], [11.141, 5.935, 3.757], [5.277, 3.25, 9.563], [9.886, 10.36, 9.177], [1.287, 8.43, 0.738], [8.151, 5.274, 8.215], [7.282, 0.243, 0.168], [6.608, 11.704, 5.008], [1.684, 0.255, 0.192], [10.57, 5.736, 5.986], [1.323, 3.325, 4.814], [11.17, 10.694, 11.123], [10.887, 2.068, 10.978], [9.542, 5.823, 11.988], [8.747, 11.596, 3.978], [3.497, 1.605, 7.072], [10.861, 11.062, 1.273], [4.849, 0.939, 1.78], [6.978, 5.676, 11.656], [1.906, 9.678, 4.008], [0.022, 3.778, 6.746], [0.069, 9.467, 2.469], [5.423, 3.353, 4.137], [4.124, 10.263, 9.126], [5.464, 9.031, 2.77], [9.469, 9.599, 4.968], [6.44, 6.285, 4.757], [0.544, 0.308, 8.213], [4.922, 0.011, 10.232], [0.009, 0.805, 1.754], [3.519, 3.57, 5.642], [8.559, 11.049, 1.701], [0.69, 1.145, 4.004], [7.253, 4.156, 5.269], [2.906, 0.198, 4.54]]}}, "structure_relaxed_by_dft": {"cubic_cell_side_angstrom": 12.192, "positions_angstrom": {"N": [[3.096, 10.907, 3.641], [6.38, 1.47, 1.052], [9.89, 2.622, 4.599], [0.91, 8.028, 7.539], [2.622, 10.059, 8.331], [6.917, 4.02, 12.078], [1.498, 10.025, 5.682], [9.96, 4.962, 2.969], [3.006, 0.079, 6.289], [5.787, 3.951, 2.448], [10.807, 3.328, 9.731], [8.514, 3.205, 2.0], [6.146, 11.492, 11.39], [12.151, 5.552, 6.637]], "Si": [[8.924, 3.692, 3.649], [0.256, 8.81, 10.898], [4.229, 7.111, 2.017], [7.728, 8.145, 5.411], [1.714, 8.687, 8.954], [6.467, 6.319, 9.454], [10.678, 0.609, 7.108], [9.945, 3.361, 6.22], [6.938, 12.042, 7.351], [0.719, 5.724, 9.855], [9.365, 8.144, 9.14], [4.074, 8.987, 11.115], [4.123, 10.836, 2.183], [7.086, 8.573, 9.503], [2.729, 7.23, 3.83], [4.404, 7.188, 5.535], [8.863, 0.202, 8.618], [10.706, 10.387, 6.968], [3.361, 5.591, 6.956], [7.298, 9.108, 1.3], [10.494, 1.003, 4.753], [6.033, 5.714, 2.535], [0.208, 0.318, 10.513], [2.043, 2.043, 8.956], [6.29, 9.706, 11.448], [7.804, 6.828, 1.247], [11.209, 8.276, 4.189], [7.391, 3.222, 10.55], [0.216, 8.962, 6.234], [5.418, 1.283, 8.326], [0.249, 3.605, 9.055], [5.039, 1.083, 4.069], [1.604, 4.223, 1.224], [3.662, 1.966, 10.777], [2.744, 10.236, 0.409], [1.181, 5.268, 3.428], [3.0, 2.157, 0.803], [9.891, 4.178, 1.416], [2.004, 11.056, 7.011], [1.119, 6.317, 7.606], [5.739, 9.349, 5.459], [11.736, 2.917, 0.817], [7.854, 3.135, 7.249], [4.392, 5.4, 9.053], [6.019, 9.904, 7.836], [10.991, 7.012, 10.504], [2.572, 6.41, 0.428], [6.897, 3.121, 1.372], [9.019, 7.136, 7.085], [8.646, 1.261, 10.757], [2.918, 6.867, 10.275], [9.389, 4.405, 9.915], [11.109, 5.938, 3.778], [5.247, 3.238, 9.591], [9.907, 10.367, 9.177], [1.277, 8.406, 0.756], [8.156, 5.272, 8.162], [7.294, 0.242, 0.177], [6.596, 11.721, 5.04], [1.691, 0.235, 0.17], [10.553, 5.735, 6.01], [1.314, 3.303, 4.779], [11.181, 10.689, 11.134], [10.883, 2.066, 10.971], [9.54, 5.809, 11.957], [8.748, 11.621, 3.989], [3.489, 1.603, 7.089], [10.856, 11.032, 1.276], [4.841, 0.943, 1.778], [6.959, 5.702, 11.661], [1.936, 9.663, 4.017], [0.022, 3.782, 6.711], [0.083, 9.461, 2.486], [5.406, 3.336, 4.107], [4.136, 10.256, 9.182], [5.485, 9.04, 2.798], [9.457, 9.634, 5.0], [6.497, 6.277, 4.747], [0.544, 0.282, 8.211], [4.877, 12.189, 10.289], [0.009, 0.774, 1.732], [3.512, 3.547, 5.62], [8.557, 11.048, 1.72], [0.693, 1.118, 3.973], [7.242, 4.135, 5.24], [2.888, 0.201, 4.538]]}}, "run_times": ["melt and quenches on learned NEPs in LAMMPS, and an anneal on PET-MAD-S 1.6, 6 runs (100 atoms): 3,147 to 4,572 s each on 4 vCPUs (AMD EPYC).", "r²SCAN+rVV10 relaxation in VASP, 6 runs (100 atoms): 517 to 1,412 s each on 16 vCPUs (AMD EPYC, Intel Xeon).", "r²SCAN response to a field in VASP, 3 runs (100 atoms): 2,027 to 2,761 s each on 16 vCPUs (AMD EPYC, Intel Xeon).", "r²SCAN+rVV10 force constants in VASP, 2 runs (100 atoms): 625 to 673 s each on 16 vCPUs (AMD EPYC).", "r²SCAN+rVV10 elastic constants in VASP, 5 runs (100 atoms): 1,142 to 1,935 s each on 16 vCPUs (AMD EPYC, Intel Xeon).", "HSE06 levels in VASP, 4 runs (100 atoms): 109 to 137 s each on 16 vCPUs (AMD EPYC).", "r²SCAN optical spectrum in VASP, 4 runs (100 atoms): 468 to 673 s each on 16 vCPUs (AMD EPYC, Intel Xeon).", "r²SCAN response to a field in VASP, with no result: 60 s on 16 vCPUs (Intel Xeon).", "r²SCAN+rVV10 force constants in VASP, with no result: 515 s on 16 vCPUs (AMD EPYC).", "r²SCAN+rVV10 elastic constants in VASP, with no result: 335 s on 16 vCPUs (AMD EPYC)."]}